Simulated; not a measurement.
{"formula": "La3AuSiS7", "space_group": "P6_3", "property": "surface energy and band edges", "of": {"face": "(1 0 -1 0)", "termination": "half a plane of Au, with S at 0.80 Å beneath it as cut"}, "method": {"name": "r²SCAN on a slab, with HSE06 for the band edges that are marked so", "program": "dft", "known_error": "In our tests on ten faces, ionisation energies were on average 0.4 eV off in HSE06 and 0.8 in r²SCAN, and up to 1.1 and 1.7 too low (MgO), and seven faces' affinities 0.3 and 0.4 eV off on average, and up to 0.9 and 1.2; the surface energy is untested."}, "notes": ["The cut leaves half of one plane on each side, and a face that ends in a whole plane can have very different values.", "The cut breaks 9.8 La–S (2.94 to 3.11 Å) and 3.3 Au–S (2.43 Å) bonds per nm², besides 6.5 La–Au (3.30 Å) and 3.3 Au–Au (2.94 Å) contacts, for the two new faces together.", "The slab is bare and stoichiometric. A learned potential (PET-OMat) chose its cut and starting positions, from which r²SCAN relaxed it, with its middle held. A reconstruction may have been missed.", "The remaining notes are on the crystal's structure and ground state.", "The gap in r²SCAN is typically 20 to 30% too narrow, by our tests.", "With spin–orbit coupling a gap in r²SCAN is usually too narrow, so it needn't be nearer the real one than the gap without."], "structure": {"cell": {"a": 10.446, "c": 5.874}, "sites": [["La", "6c", 0.1219, 0.3585, 0], ["Au", "2a", 0, 0, 0.0223], ["Si", "2b", "1/3", "2/3", 0.4115], ["S", "2b", "1/3", "2/3", 0.7702], ["S", "6c", 0.0879, 0.2636, 0.512], ["S", "6c", 0.1183, 0.5915, 0.2712]], "relaxed_in": "r²SCAN", "starting_structure": "a guess, made by putting other elements into another crystal's structure, and relaxing or resizing it with learned potentials", "slab": {"atoms": 72, "thickness_A": 27.1, "surface_cell": {"a": 5.87, "b": 10.45, "gamma": 90.0}}}, "values": {"surface_energy_J_per_m2": 0.68, "ionisation_energy_eV": 5.39, "electron_affinity_eV": 3.4, "ionisation_energy_hse06_eV": 5.79, "electron_affinity_hse06_eV": 3.2, "gap_at_face_eV": 1.99, "tensile_surface_stress_averaged_over_directions_N_per_m": 1.3, "outer_atoms_move_out_from_slab_middle_A": {"Au": -0.35}}, "ground_state": {"method": "r²SCAN", "program": "dft", "energy_above_hull_meV_per_atom": 0, "magnetic_order": "none"}, "notes_on_the_results": {"notes": ["The values leave out spin–orbit coupling, which takes the crystal's gap from 1.99 to 1.87 eV, and can move both band edges.", "Another cut of this face gives 0.63 J/m²."]}, "run_times": {"this_property": ["The learned potential PET-OMat, first guess at the structure, which DFT may not use (24 atoms): 10 s on 4 vCPUs (AMD EPYC).", "The learned potential PET-OMat, screening and relaxations of candidate slabs, 5 runs (at most 128 atoms): from 54 s (1 face) to 5.5 min (13 faces) on 16 vCPUs, summing to 11 min.", "r²SCAN relaxation in a fixed cell, 8 runs (cell with vacuum): from 35 s (48 atoms, 6 k-points, 5 steps) to 1.8 min (72 atoms, 3 k-points, 10 steps) on 16 vCPUs (Intel Xeon), summing to 8.6 min.", "r²SCAN single point, 26 runs: from 17 s (48 atoms, 3 k-points, cell with vacuum) to 17 min (120 atoms, 25 k-points, cell with vacuum) on 16 vCPUs (Intel Xeon), summing to 76 min.", "r²SCAN single point, 5 runs (24 atoms): from 21 s (20 k-points) to 67 s (28 k-points) on 4 vCPUs (Intel Xeon), summing to 4.3 min.", "r²SCAN single point with band energies, 4 runs (72 atoms, 8 k-points, cell with vacuum): from 2.5 min to 3.3 min (both of those: bands at 18 k-points) on 16 vCPUs (Intel Xeon), summing to 11 min.", "r²SCAN single point with band energies, 2 runs (24 atoms, bands at 1 k-point): 28 s (16 k-points) and 45 s (36 k-points) on 4 vCPUs (Intel Xeon).", "HSE06 single point (24 atoms, 36 k-points): 45 s on 32 vCPUs (Intel Xeon).", "HSE06 single point, 4 runs (48 atoms, cell with vacuum): from 3.1 min (6 k-points) to 3.7 min (3 k-points) on 16 vCPUs (Intel Xeon), summing to 14 min.", "Together these used 33 vCPU-hours.", "These runs were for 10 cuts of its faces together."]}}